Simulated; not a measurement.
{"formula": "Sr8Rh3IrO16", "space_group": "I-4", "property": "band gap", "method": {"name": "HSE06, without phonons or spin–orbit coupling", "program": "dft", "known_error": "In our one test on a magnet of a 4d or 5d metal HSE06's gap was about 2 eV wider than the measured one, and in 44 magnetic insulators of 3d metals it missed by 0.7 eV on average."}, "notes": ["The least direct gap is taken within one spin.", "HSE06's band edges were sought on its k-mesh, at points where the ground state's bands lie at or near their edges, and where its own levels pointed to a narrower gap. So a place that symmetry doesn't fix is usually taken from those bands, and is only rough.", "HSE06 with spin–orbit coupling isn't set up here for magnets.", "Spin–orbit coupling, which is left out, may change this gap.", "An atomic sphere holds only a third to three quarters of a 4d or 5d ion's spin.", "Coordinates of k are in the reciprocal axes of the conventional cell.", "The remaining notes are on the crystal's structure and ground state.", "Without a U, r²SCAN can turn an insulating oxide or halide with moments into a metal.", "The magnetic orders were compared without spin–orbit coupling, which is strong on Rh and Ir, and can change which is lowest.", "r²SCAN can give a metal moments that are too large, or that the real one lacks, and can choose the wrong order."], "caution": "Some of these results are doubtful; see the notes after them.", "values": {"band_gap_eV": 0.31, "gap_type": "indirect", "valence_top_at": "near k = (0.25, 0, 0.25)", "conduction_bottom_at": "near k = (0.43, 0.07, 0.04)", "least_direct_gap_eV": 0.38, "least_direct_gap_at": "near k = (0.36, 0.14, 0.04)", "band_gap_with_spin_orbit_eV": null, "sizes_of_the_largest_moments_within_atomic_spheres_μB": {"Ir": 0.79, "Rh": 0.56, "O": 0.13}}, "structure": {"cell": {"a": 5.459, "c": 25.865}, "sites": [["Sr", "4e", 0, 0, 0.1746], ["Sr", "4e", 0, 0, 0.3254], ["Sr", "4f", 0, 0.5, 0.0735], ["Sr", "4f", 0, 0.5, 0.5727], ["Rh", "2a", 0, 0, 0], ["Rh", "2b", 0, 0, 0.5], ["Rh", "2c", 0, 0.5, 0.25], ["Ir", "2d", 0, 0.5, 0.75], ["O", "4e", 0, 0, 0.0799], ["O", "4e", 0, 0, 0.4201], ["O", "4f", 0, 0.5, 0.1695], ["O", "4f", 0, 0.5, 0.6718], ["O", "8g", 0.1926, 0.1981, 0.75], ["O", "8g", 0.201, 0.299, 0]], "relaxed_in": "r²SCAN", "starting_structure": "a guess, made by putting other elements into another crystal's structure, and relaxing or resizing it with learned potentials"}, "ground_state": {"method": "r²SCAN", "program": "dft", "energy_above_hull_meV_per_atom": 0, "band_gap_eV": 0.0, "band_gap_with_spin_orbit_eV": 0.0, "magnetic_order": "ferromagnetic", "kind_of_order_is_decided_in_this_method": false}, "notes_on_the_results": {"notes": ["Both edges belong to the minority spin.", "HSE06's state is the lower of two that were found with the d or f orbitals filled differently, by 6 meV per atom.", "HSE06 can hold up moments and open a false gap in a compound of a 4d or 5d metal that is really a metal, as many ruthenates and molybdates are.", "The remaining notes are on the crystal's structure and ground state.", "The magnetic order is undecided, since the lowest states are too close to rank with confidence.", "The Rh and Ir ions lie on a symmetry axis and, by a rough count from the net moment, may have their d level partly filled. Uniform strains that split it led to no clearly lower state, but no run started from a Jahn–Teller distortion that alternates from ion to ion. So r²SCAN could have missed a gap that needs such a distortion, or an order of the orbitals or charges.", "Spin–orbit coupling takes the ground state's largest spin moment from 0.72 to 0.45 μB."]}, "run_times": {"this_property": ["HSE06 single point with band energies (28 atoms, 75 k-points, bands at 12 k-points, spin-polarised): 17 min on 32 vCPUs (AMD EPYC).", "PBEsol+U single point, 6 runs (28 atoms, 9 k-points, spin-polarised): 30 s to 5.3 min each on 4 vCPUs (AMD EPYC), summing to 12 min.", "PBEsol+U single point (28 atoms, 9 k-points, spin-polarised): 99 s on 16 vCPUs (AMD EPYC).", "PBEsol+U search for the lowest filling of the orbitals (28 atoms, 9 k-points, spin-polarised, light settings): 8.4 min on 4 vCPUs (AMD EPYC).", "HSE06 single point with band energies, 4 runs (28 atoms, 75 k-points, spin-polarised): from 5.0 min (bands at 14 k-points) to 5.8 min (bands at 15 k-points) on 32 vCPUs (AMD EPYC), summing to 21 min.", "Together these used 22 vCPU-hours."]}}